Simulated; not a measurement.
{"series": "on α-cristobalite SiO₂(101) with 4.9 single silanols per nm²: SiMe₃L binds at O–H and loses L as HL", "what_changes": "the ligand L", "about": "These values are gathered from the members' own records, and the series may have further members that aren't given here. A pair of members is compared in the methods that have both. The methods disagree on it if two put it in opposite orders, each by more than any stated margin, and it's otherwise too close to tell if one is within that margin. Signs are counted likewise. A percentage is null where the mean size is within the margin. Agreement between methods doesn't show that they're right.", "quantities": [{"quantity": "the barrier from the lowest earlier minimum on the surface to the saddle, in eV", "methods_and_checks": ["Plane-wave PAW DFT on slabs in the DFT code, with no zero-point terms. A learned potential proposed the structures, r²SCAN+rVV10 converged them, and any other method is a single point on those. This sort of step missed our check against measurements. Against 4 measured apparent activation energies, of silanes with silica's OH and of water with Al–CH₃, with zero-point terms added, r²SCAN+rVV10 was off by 0.27 eV on average (31% of their mean size), and too low in 2. On the same structures the error was 0.26 eV (30%) in HSE06-D3(BJ), 0.28 eV (33%) in rev-vdW-DF2, 0.48 eV (56%) in RPBE. Of 5 differences over 0.3 eV between those cases, r²SCAN+rVV10 had the right sign in 3, and was off by 0.45 eV (55%) on average. One reference was measured in supercritical CO₂, and one is our slope through two measured rates. No barrier of a metal precursor, or on a nitride, was checked. As a rough test of energies, one molecule's ligand exchanges in r²SCAN+rVV10 released this share of a whole cycle's measured heat, which includes the film's condensation: 72% for Al₂O₃. RPBE has no dispersion term, so can put a state that dispersion binds, as it does a large adsorbed molecule, far too high. The methods' agreement is therefore also counted without it. A value “on a cluster” is a hybrid's on the slab, corrected to the named method on a cluster that is cut from it, and so isn't independent of that hybrid's."], "members": [{"member": "Cl", "r²SCAN+rVV10": 1.03, "CCSD(T) on a cluster": 1.12, "HSE06-D3(BJ)": 1.09, "rev-vdW-DF2": 1.0, "RPBE": 1.27, "ωB97M-V": 1.05}, {"member": "NC₄H₈", "note": "Its own record lists a doubt.", "r²SCAN+rVV10": 0.5, "CCSD(T) on a cluster": 0.45, "HSE06-D3(BJ)": 0.54, "rev-vdW-DF2": 0.5, "RPBE": 0.64, "ωB97M-V": 0.41}, {"member": "NEt₂", "note": "Only a part of the step has a saddle."}, {"member": "NHSiMe₃", "r²SCAN+rVV10": 0.8, "CCSD(T) on a cluster": 0.82, "HSE06-D3(BJ)": 0.87, "rev-vdW-DF2": 0.75, "RPBE": 0.97, "ωB97M-V": 0.76}, {"member": "NMe₂", "r²SCAN+rVV10": 0.62, "CCSD(T) on a cluster": 0.56, "HSE06-D3(BJ)": 0.65, "rev-vdW-DF2": 0.71, "RPBE": 0.86, "ωB97M-V": 0.56}, {"member": "OEt", "r²SCAN+rVV10": 1.27, "CCSD(T) on a cluster": 1.3, "HSE06-D3(BJ)": 1.35, "rev-vdW-DF2": 1.27, "RPBE": 1.54, "ωB97M-V": 1.24}, {"member": "OMe", "r²SCAN+rVV10": 1.3, "CCSD(T) on a cluster": 1.33, "HSE06-D3(BJ)": 1.38, "rev-vdW-DF2": 1.3, "RPBE": 1.57, "ωB97M-V": 1.28}], "agreement": {"margin": 0.03, "all methods but CCSD(T) on a cluster and RPBE": {"on_each_member's_sign": {"agree": 6, "disagree": 0}, "on_each_pair's_order": {"agree": 14, "disagree": 0, "too_close_to_tell": 1}}, "all methods": {"on_each_member's_sign": {"agree": 6, "disagree": 0}, "on_each_pair's_order": {"agree": 14, "disagree": 0, "too_close_to_tell": 1}}, "HSE06-D3(BJ) against r²SCAN+rVV10": {"on_each_member's_sign": {"agree": 6, "disagree": 0}, "on_each_pair's_order": {"agree": 14, "disagree": 0, "too_close_to_tell": 1}, "mean_difference": 0.06, "mean_absolute_difference_as_percent_of_the_mean_size": 6.5, "mean_absolute_difference_in_changes_between_members_as_percent_of_their_mean_size": 6.1}, "rev-vdW-DF2 against r²SCAN+rVV10": {"on_each_member's_sign": {"agree": 6, "disagree": 0}, "on_each_pair's_order": {"agree": 14, "disagree": 0, "too_close_to_tell": 1}, "mean_difference": 0.00167, "mean_absolute_difference_as_percent_of_the_mean_size": 3.1, "mean_absolute_difference_in_changes_between_members_as_percent_of_their_mean_size": 12.8}, "ωB97M-V against r²SCAN+rVV10": {"on_each_member's_sign": {"agree": 6, "disagree": 0}, "on_each_pair's_order": {"agree": 14, "disagree": 0, "too_close_to_tell": 1}, "mean_difference": -0.0367, "mean_absolute_difference_as_percent_of_the_mean_size": 4.7, "mean_absolute_difference_in_changes_between_members_as_percent_of_their_mean_size": 11.0}, "CCSD(T) on a cluster against r²SCAN+rVV10": {"on_each_member's_sign": {"agree": 6, "disagree": 0}, "on_each_pair's_order": {"agree": 14, "disagree": 0, "too_close_to_tell": 1}, "mean_difference": 0.01, "mean_absolute_difference_as_percent_of_the_mean_size": 5.1, "mean_absolute_difference_in_changes_between_members_as_percent_of_their_mean_size": 16.2}, "RPBE against r²SCAN+rVV10": {"on_each_member's_sign": {"agree": 6, "disagree": 0}, "on_each_pair's_order": {"agree": 14, "disagree": 0, "too_close_to_tell": 1}, "mean_difference": 0.222, "mean_absolute_difference_as_percent_of_the_mean_size": 24.1, "mean_absolute_difference_in_changes_between_members_as_percent_of_their_mean_size": 15.4}}}, {"quantity": "the largest rise on the whole way from the reactants to the products, any desorption included, in eV", "methods_and_checks": ["Plane-wave PAW DFT on slabs in the DFT code, with no zero-point terms. A learned potential proposed the structures, r²SCAN+rVV10 converged them, and any other method is a single point on those. This sort of step missed our check against measurements. Against 4 measured apparent activation energies, of silanes with silica's OH and of water with Al–CH₃, with zero-point terms added, r²SCAN+rVV10 was off by 0.27 eV on average (31% of their mean size), and too low in 2. On the same structures the error was 0.26 eV (30%) in HSE06-D3(BJ), 0.28 eV (33%) in rev-vdW-DF2, 0.48 eV (56%) in RPBE. Of 5 differences over 0.3 eV between those cases, r²SCAN+rVV10 had the right sign in 3, and was off by 0.45 eV (55%) on average. One reference was measured in supercritical CO₂, and one is our slope through two measured rates. No barrier of a metal precursor, or on a nitride, was checked. As a rough test of energies, one molecule's ligand exchanges in r²SCAN+rVV10 released this share of a whole cycle's measured heat, which includes the film's condensation: 72% for Al₂O₃. RPBE has no dispersion term, so can put a state that dispersion binds, as it does a large adsorbed molecule, far too high. The methods' agreement is therefore also counted without it. A value “on a cluster” is a hybrid's on the slab, corrected to the named method on a cluster that is cut from it, and so isn't independent of that hybrid's."], "members": [{"member": "Cl", "r²SCAN+rVV10": 1.03, "CCSD(T) on a cluster": 1.12, "HSE06-D3(BJ)": 1.09, "rev-vdW-DF2": 1.0, "RPBE": 1.38, "ωB97M-V": 1.05}, {"member": "NC₄H₈", "note": "Its own record lists a doubt.", "r²SCAN+rVV10": 0.5, "CCSD(T) on a cluster": 0.45, "HSE06-D3(BJ)": 0.54, "rev-vdW-DF2": 0.52, "RPBE": 0.73, "ωB97M-V": 0.41}, {"member": "NEt₂", "note": "Its own record lists a doubt. One of its bonds parts where no saddle was located, so its value may be too low.", "r²SCAN+rVV10": 0.6, "CCSD(T) on a cluster": 0.56, "HSE06-D3(BJ)": 0.64, "rev-vdW-DF2": 0.69, "RPBE": 1.1, "ωB97M-V": 0.54}, {"member": "NHSiMe₃", "r²SCAN+rVV10": 0.8, "CCSD(T) on a cluster": 0.82, "HSE06-D3(BJ)": 0.87, "rev-vdW-DF2": 0.75, "RPBE": 1.23, "ωB97M-V": 0.76}, {"member": "NMe₂", "r²SCAN+rVV10": 0.8, "CCSD(T) on a cluster": 0.77, "HSE06-D3(BJ)": 0.82, "rev-vdW-DF2": 0.78, "RPBE": 0.86, "ωB97M-V": 0.76}, {"member": "OEt", "r²SCAN+rVV10": 1.27, "CCSD(T) on a cluster": 1.3, "HSE06-D3(BJ)": 1.35, "rev-vdW-DF2": 1.27, "RPBE": 1.58, "ωB97M-V": 1.24}, {"member": "OMe", "r²SCAN+rVV10": 1.3, "CCSD(T) on a cluster": 1.33, "HSE06-D3(BJ)": 1.38, "rev-vdW-DF2": 1.3, "RPBE": 1.57, "ωB97M-V": 1.28}], "agreement": {"margin": 0.03, "all methods but CCSD(T) on a cluster and RPBE": {"on_each_member's_sign": {"agree": 7, "disagree": 0}, "on_each_pair's_order": {"agree": 19, "disagree": 0, "too_close_to_tell": 2}}, "all methods": {"on_each_member's_sign": {"agree": 7, "disagree": 0}, "on_each_pair's_order": {"agree": 18, "disagree": 1, "too_close_to_tell": 2}}, "HSE06-D3(BJ) against r²SCAN+rVV10": {"on_each_member's_sign": {"agree": 7, "disagree": 0}, "on_each_pair's_order": {"agree": 19, "disagree": 0, "too_close_to_tell": 2}, "mean_difference": 0.0557, "mean_absolute_difference_as_percent_of_the_mean_size": 6.2, "mean_absolute_difference_in_changes_between_members_as_percent_of_their_mean_size": 7.3}, "rev-vdW-DF2 against r²SCAN+rVV10": {"on_each_member's_sign": {"agree": 7, "disagree": 0}, "on_each_pair's_order": {"agree": 19, "disagree": 0, "too_close_to_tell": 2}, "mean_difference": 0.00143, "mean_absolute_difference_as_percent_of_the_mean_size": 3.3, "mean_absolute_difference_in_changes_between_members_as_percent_of_their_mean_size": 13.6}, "ωB97M-V against r²SCAN+rVV10": {"on_each_member's_sign": {"agree": 7, "disagree": 0}, "on_each_pair's_order": {"agree": 19, "disagree": 0, "too_close_to_tell": 2}, "mean_difference": -0.0371, "mean_absolute_difference_as_percent_of_the_mean_size": 4.8, "mean_absolute_difference_in_changes_between_members_as_percent_of_their_mean_size": 10.6}, "CCSD(T) on a cluster against r²SCAN+rVV10": {"on_each_member's_sign": {"agree": 7, "disagree": 0}, "on_each_pair's_order": {"agree": 19, "disagree": 0, "too_close_to_tell": 2}, "mean_difference": 0.00714, "mean_absolute_difference_as_percent_of_the_mean_size": 4.6, "mean_absolute_difference_in_changes_between_members_as_percent_of_their_mean_size": 15.6}, "RPBE against r²SCAN+rVV10": {"on_each_member's_sign": {"agree": 7, "disagree": 0}, "on_each_pair's_order": {"agree": 18, "disagree": 1, "too_close_to_tell": 2}, "mean_difference": 0.307, "mean_absolute_difference_as_percent_of_the_mean_size": 34.1, "mean_absolute_difference_in_changes_between_members_as_percent_of_their_mean_size": 45.3}}}, {"quantity": "the saddle's energy from the gas, in eV", "methods_and_checks": ["Plane-wave PAW DFT on slabs in the DFT code, with no zero-point terms. A learned potential proposed the structures, r²SCAN+rVV10 converged them, and any other method is a single point on those. This sort of step missed our check against measurements. Against 4 measured apparent activation energies, of silanes with silica's OH and of water with Al–CH₃, with zero-point terms added, r²SCAN+rVV10 was off by 0.27 eV on average (31% of their mean size), and too low in 2. On the same structures the error was 0.26 eV (30%) in HSE06-D3(BJ), 0.28 eV (33%) in rev-vdW-DF2, 0.48 eV (56%) in RPBE. Of 5 differences over 0.3 eV between those cases, r²SCAN+rVV10 had the right sign in 3, and was off by 0.45 eV (55%) on average. One reference was measured in supercritical CO₂, and one is our slope through two measured rates. No barrier of a metal precursor, or on a nitride, was checked. As a rough test of energies, one molecule's ligand exchanges in r²SCAN+rVV10 released this share of a whole cycle's measured heat, which includes the film's condensation: 72% for Al₂O₃. RPBE has no dispersion term, so can put a state that dispersion binds, as it does a large adsorbed molecule, far too high. The methods' agreement is therefore also counted without it. A value “on a cluster” is a hybrid's on the slab, corrected to the named method on a cluster that is cut from it, and so isn't independent of that hybrid's."], "members": [{"member": "Cl", "r²SCAN+rVV10": 0.46, "CCSD(T) on a cluster": 0.56, "HSE06-D3(BJ)": 0.43, "rev-vdW-DF2": 0.48, "RPBE": 1.38, "ωB97M-V": 0.47}, {"member": "NC₄H₈", "note": "Its own record lists a doubt.", "r²SCAN+rVV10": -0.59, "CCSD(T) on a cluster": -0.59, "HSE06-D3(BJ)": -0.57, "rev-vdW-DF2": -0.51, "RPBE": 0.72, "ωB97M-V": -0.64}, {"member": "NEt₂", "note": "Only a part of the step has a saddle."}, {"member": "NHSiMe₃", "r²SCAN+rVV10": -0.13, "CCSD(T) on a cluster": -0.09, "HSE06-D3(BJ)": -0.14, "rev-vdW-DF2": -0.08, "RPBE": 1.23, "ωB97M-V": -0.16}, {"member": "NMe₂", "r²SCAN+rVV10": -0.4, "CCSD(T) on a cluster": -0.42, "HSE06-D3(BJ)": -0.4, "rev-vdW-DF2": -0.26, "RPBE": 0.84, "ωB97M-V": -0.41}, {"member": "OEt", "r²SCAN+rVV10": 0.4, "CCSD(T) on a cluster": 0.42, "HSE06-D3(BJ)": 0.42, "rev-vdW-DF2": 0.45, "RPBE": 1.58, "ωB97M-V": 0.37}, {"member": "OMe", "r²SCAN+rVV10": 0.47, "CCSD(T) on a cluster": 0.49, "HSE06-D3(BJ)": 0.49, "rev-vdW-DF2": 0.52, "RPBE": 1.54, "ωB97M-V": 0.45}], "agreement": {"margin": 0.03, "all methods but CCSD(T) on a cluster and RPBE": {"on_each_member's_sign": {"agree": 6, "disagree": 0}, "on_each_pair's_order": {"agree": 13, "disagree": 0, "too_close_to_tell": 2}}, "all methods": {"on_each_member's_sign": {"agree": 3, "disagree": 3}, "on_each_pair's_order": {"agree": 12, "disagree": 3}}, "HSE06-D3(BJ) against r²SCAN+rVV10": {"on_each_member's_sign": {"agree": 6, "disagree": 0}, "on_each_pair's_order": {"agree": 13, "disagree": 0, "too_close_to_tell": 2}, "mean_difference": 0.00333, "mean_absolute_difference_as_percent_of_the_mean_size": 4.1, "mean_absolute_difference_in_changes_between_members_as_percent_of_their_mean_size": 4.3}, "rev-vdW-DF2 against r²SCAN+rVV10": {"on_each_member's_sign": {"agree": 6, "disagree": 0}, "on_each_pair's_order": {"agree": 13, "disagree": 0, "too_close_to_tell": 2}, "mean_difference": 0.065, "mean_absolute_difference_as_percent_of_the_mean_size": 15.9, "mean_absolute_difference_in_changes_between_members_as_percent_of_their_mean_size": 8.2}, "ωB97M-V against r²SCAN+rVV10": {"on_each_member's_sign": {"agree": 6, "disagree": 0}, "on_each_pair's_order": {"agree": 14, "disagree": 0, "too_close_to_tell": 1}, "mean_difference": -0.0217, "mean_absolute_difference_as_percent_of_the_mean_size": 6.1, "mean_absolute_difference_in_changes_between_members_as_percent_of_their_mean_size": 4.4}, "CCSD(T) on a cluster against r²SCAN+rVV10": {"on_each_member's_sign": {"agree": 6, "disagree": 0}, "on_each_pair's_order": {"agree": 14, "disagree": 0, "too_close_to_tell": 1}, "mean_difference": 0.0267, "mean_absolute_difference_as_percent_of_the_mean_size": 8.2, "mean_absolute_difference_in_changes_between_members_as_percent_of_their_mean_size": 8.6}, "RPBE against r²SCAN+rVV10": {"on_each_member's_sign": {"agree": 3, "disagree": 3}, "on_each_pair's_order": {"agree": 12, "disagree": 2, "too_close_to_tell": 1}, "mean_difference": 1.18, "mean_absolute_difference_as_percent_of_the_mean_size": 289.0, "mean_absolute_difference_in_changes_between_members_as_percent_of_their_mean_size": 35.4}}}, {"quantity": "the adsorption energy, in eV", "methods_and_checks": ["Plane-wave PAW DFT on slabs in the DFT code, with no zero-point terms. A learned potential proposed the structures, r²SCAN+rVV10 converged them, and any other method is a single point on those. This sort of step missed our check against measurements. Against 4 measured apparent activation energies, of silanes with silica's OH and of water with Al–CH₃, with zero-point terms added, r²SCAN+rVV10 was off by 0.27 eV on average (31% of their mean size), and too low in 2. On the same structures the error was 0.26 eV (30%) in HSE06-D3(BJ), 0.28 eV (33%) in rev-vdW-DF2, 0.48 eV (56%) in RPBE. Of 5 differences over 0.3 eV between those cases, r²SCAN+rVV10 had the right sign in 3, and was off by 0.45 eV (55%) on average. One reference was measured in supercritical CO₂, and one is our slope through two measured rates. No barrier of a metal precursor, or on a nitride, was checked. As a rough test of energies, one molecule's ligand exchanges in r²SCAN+rVV10 released this share of a whole cycle's measured heat, which includes the film's condensation: 72% for Al₂O₃. RPBE has no dispersion term, so can put a state that dispersion binds, as it does a large adsorbed molecule, far too high. The methods' agreement is therefore also counted without it. A value “on a cluster” is a hybrid's on the slab, corrected to the named method on a cluster that is cut from it, and so isn't independent of that hybrid's."], "members": [{"member": "Cl", "r²SCAN+rVV10": -0.56, "CCSD(T) on a cluster": -0.57, "HSE06-D3(BJ)": -0.66, "rev-vdW-DF2": -0.51, "RPBE": 0.11, "ωB97M-V": -0.58}, {"member": "NC₄H₈", "note": "Its own record lists a doubt.", "r²SCAN+rVV10": -1.09, "CCSD(T) on a cluster": -1.05, "HSE06-D3(BJ)": -1.11, "rev-vdW-DF2": -1.01, "RPBE": 0.07, "ωB97M-V": -1.04}, {"member": "NEt₂", "note": "Its own record lists a doubt.", "r²SCAN+rVV10": -1.02, "CCSD(T) on a cluster": -0.99, "HSE06-D3(BJ)": -1.03, "rev-vdW-DF2": -0.94, "RPBE": 0.21, "ωB97M-V": -0.99}, {"member": "NHSiMe₃", "r²SCAN+rVV10": -0.93, "CCSD(T) on a cluster": -0.9, "HSE06-D3(BJ)": -1.01, "rev-vdW-DF2": -0.84, "RPBE": 0.26, "ωB97M-V": -0.92}, {"member": "NMe₂", "r²SCAN+rVV10": -1.02, "CCSD(T) on a cluster": -0.98, "HSE06-D3(BJ)": -1.05, "rev-vdW-DF2": -0.97, "RPBE": -0.02, "ωB97M-V": -0.98}, {"member": "OEt", "r²SCAN+rVV10": -0.87, "CCSD(T) on a cluster": -0.88, "HSE06-D3(BJ)": -0.93, "rev-vdW-DF2": -0.82, "RPBE": 0.04, "ωB97M-V": -0.87}, {"member": "OMe", "r²SCAN+rVV10": -0.83, "CCSD(T) on a cluster": -0.84, "HSE06-D3(BJ)": -0.9, "rev-vdW-DF2": -0.79, "RPBE": -0.03, "ωB97M-V": -0.84}], "agreement": {"margin": 0.03, "all methods but CCSD(T) on a cluster and RPBE": {"on_each_member's_sign": {"agree": 7, "disagree": 0}, "on_each_pair's_order": {"agree": 17, "disagree": 0, "too_close_to_tell": 4}}, "all methods": {"on_each_member's_sign": {"agree": 0, "disagree": 5, "too_close_to_tell": 2}, "on_each_pair's_order": {"agree": 8, "disagree": 9, "too_close_to_tell": 4}}, "HSE06-D3(BJ) against r²SCAN+rVV10": {"on_each_member's_sign": {"agree": 7, "disagree": 0}, "on_each_pair's_order": {"agree": 18, "disagree": 0, "too_close_to_tell": 3}, "mean_difference": -0.0529, "mean_absolute_difference_as_percent_of_the_mean_size": 5.9, "mean_absolute_difference_in_changes_between_members_as_percent_of_their_mean_size": 20.3}, "rev-vdW-DF2 against r²SCAN+rVV10": {"on_each_member's_sign": {"agree": 7, "disagree": 0}, "on_each_pair's_order": {"agree": 18, "disagree": 0, "too_close_to_tell": 3}, "mean_difference": 0.0629, "mean_absolute_difference_as_percent_of_the_mean_size": 7.0, "mean_absolute_difference_in_changes_between_members_as_percent_of_their_mean_size": 11.3}, "ωB97M-V against r²SCAN+rVV10": {"on_each_member's_sign": {"agree": 7, "disagree": 0}, "on_each_pair's_order": {"agree": 19, "disagree": 0, "too_close_to_tell": 2}, "mean_difference": 0.0143, "mean_absolute_difference_as_percent_of_the_mean_size": 2.5, "mean_absolute_difference_in_changes_between_members_as_percent_of_their_mean_size": 16.0}, "CCSD(T) on a cluster against r²SCAN+rVV10": {"on_each_member's_sign": {"agree": 7, "disagree": 0}, "on_each_pair's_order": {"agree": 19, "disagree": 0, "too_close_to_tell": 2}, "mean_difference": 0.0157, "mean_absolute_difference_as_percent_of_the_mean_size": 2.7, "mean_absolute_difference_in_changes_between_members_as_percent_of_their_mean_size": 13.7}, "RPBE against r²SCAN+rVV10": {"on_each_member's_sign": {"agree": 0, "disagree": 5, "too_close_to_tell": 2}, "on_each_pair's_order": {"agree": 9, "disagree": 9, "too_close_to_tell": 3}, "mean_difference": 0.994, "mean_absolute_difference_as_percent_of_the_mean_size": 110.1, "mean_absolute_difference_in_changes_between_members_as_percent_of_their_mean_size": 127.8}}}, {"quantity": "the reaction energy, in eV", "methods_and_checks": ["Plane-wave PAW DFT on slabs in the DFT code, with no zero-point terms. A learned potential proposed the structures, r²SCAN+rVV10 converged them, and any other method is a single point on those. This sort of step missed our check against measurements. Against 4 measured apparent activation energies, of silanes with silica's OH and of water with Al–CH₃, with zero-point terms added, r²SCAN+rVV10 was off by 0.27 eV on average (31% of their mean size), and too low in 2. On the same structures the error was 0.26 eV (30%) in HSE06-D3(BJ), 0.28 eV (33%) in rev-vdW-DF2, 0.48 eV (56%) in RPBE. Of 5 differences over 0.3 eV between those cases, r²SCAN+rVV10 had the right sign in 3, and was off by 0.45 eV (55%) on average. One reference was measured in supercritical CO₂, and one is our slope through two measured rates. No barrier of a metal precursor, or on a nitride, was checked. As a rough test of energies, one molecule's ligand exchanges in r²SCAN+rVV10 released this share of a whole cycle's measured heat, which includes the film's condensation: 72% for Al₂O₃. RPBE has no dispersion term, so can put a state that dispersion binds, as it does a large adsorbed molecule, far too high. The methods' agreement is therefore also counted without it. A value “on a cluster” is a hybrid's on the slab, corrected to the named method on a cluster that is cut from it, and so isn't independent of that hybrid's."], "members": [{"member": "Cl", "r²SCAN+rVV10": -0.3, "HSE06-D3(BJ)": -0.38, "rev-vdW-DF2": -0.27, "RPBE": 0.18, "ωB97M-V": -0.36}, {"member": "NC₄H₈", "note": "Its own record lists a doubt. In RPBE another of its products lies lower.", "r²SCAN+rVV10": -0.95, "HSE06-D3(BJ)": -1.02, "rev-vdW-DF2": -0.87, "RPBE": -0.61, "ωB97M-V": -0.96}, {"member": "NEt₂", "note": "Its own record lists a doubt.", "r²SCAN+rVV10": -1.06, "CCSD(T) on a cluster": -1.06, "HSE06-D3(BJ)": -1.12, "rev-vdW-DF2": -0.97, "RPBE": -0.76, "ωB97M-V": -1.05}, {"member": "NHSiMe₃", "r²SCAN+rVV10": -0.83, "HSE06-D3(BJ)": -0.89, "rev-vdW-DF2": -0.78, "RPBE": -0.52, "ωB97M-V": -0.84}, {"member": "NMe₂", "r²SCAN+rVV10": -0.98, "CCSD(T) on a cluster": -1.01, "HSE06-D3(BJ)": -1.07, "rev-vdW-DF2": -0.89, "RPBE": -0.62, "ωB97M-V": -1.0}, {"member": "OEt", "r²SCAN+rVV10": -0.43, "CCSD(T) on a cluster": -0.47, "HSE06-D3(BJ)": -0.56, "rev-vdW-DF2": -0.39, "RPBE": -0.04, "ωB97M-V": -0.47}, {"member": "OMe", "r²SCAN+rVV10": -0.44, "CCSD(T) on a cluster": -0.49, "HSE06-D3(BJ)": -0.57, "rev-vdW-DF2": -0.4, "RPBE": -0.04, "ωB97M-V": -0.48}], "agreement": {"margin": 0.03, "all methods but RPBE and CCSD(T) on a cluster": {"on_each_member's_sign": {"agree": 7, "disagree": 0}, "on_each_pair's_order": {"agree": 19, "disagree": 0, "too_close_to_tell": 2}}, "all methods": {"on_each_member's_sign": {"agree": 6, "disagree": 1}, "on_each_pair's_order": {"agree": 19, "disagree": 0, "too_close_to_tell": 2}}, "HSE06-D3(BJ) against r²SCAN+rVV10": {"on_each_member's_sign": {"agree": 7, "disagree": 0}, "on_each_pair's_order": {"agree": 19, "disagree": 0, "too_close_to_tell": 2}, "mean_difference": -0.0886, "mean_absolute_difference_as_percent_of_the_mean_size": 12.4, "mean_absolute_difference_in_changes_between_members_as_percent_of_their_mean_size": 9.5}, "rev-vdW-DF2 against r²SCAN+rVV10": {"on_each_member's_sign": {"agree": 7, "disagree": 0}, "on_each_pair's_order": {"agree": 19, "disagree": 0, "too_close_to_tell": 2}, "mean_difference": 0.06, "mean_absolute_difference_as_percent_of_the_mean_size": 8.4, "mean_absolute_difference_in_changes_between_members_as_percent_of_their_mean_size": 8.2}, "ωB97M-V against r²SCAN+rVV10": {"on_each_member's_sign": {"agree": 7, "disagree": 0}, "on_each_pair's_order": {"agree": 19, "disagree": 0, "too_close_to_tell": 2}, "mean_difference": -0.0243, "mean_absolute_difference_as_percent_of_the_mean_size": 3.8, "mean_absolute_difference_in_changes_between_members_as_percent_of_their_mean_size": 7.7}, "RPBE against r²SCAN+rVV10": {"on_each_member's_sign": {"agree": 6, "disagree": 1}, "on_each_pair's_order": {"agree": 19, "disagree": 0, "too_close_to_tell": 2}, "mean_difference": 0.369, "mean_absolute_difference_as_percent_of_the_mean_size": 51.7, "mean_absolute_difference_in_changes_between_members_as_percent_of_their_mean_size": 19.8}, "CCSD(T) on a cluster against r²SCAN+rVV10": {"on_each_member's_sign": {"agree": 4, "disagree": 0}, "on_each_pair's_order": {"agree": 5, "disagree": 0, "too_close_to_tell": 1}, "mean_difference": -0.03, "mean_absolute_difference_as_percent_of_the_mean_size": 4.1, "mean_absolute_difference_in_changes_between_members_as_percent_of_their_mean_size": 6.6}}}]}